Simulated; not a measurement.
{"what": "The passage of one Zn atom through monolayer 1H-TaS₂ with one S vacancy in the upper face.", "series": ["Metals through monolayer 1H-TaS₂ with one S vacancy in the upper face (the metal changes)", "Zn through openings in monolayer 1H-TaS₂ (the opening changes)", "Zn through sheets with one chalcogen vacancy in the upper face (the sheet changes)"], "method": "Plane-wave PAW DFT in our DFT code, with a smooth cutoff about 360 eV, Gaussian smearing of 0.1 eV, a dipole correction and a search for lower electronic states at each minimum and top. Structures, and every value that names no other method, are from rev-vdW-DF2 on a shifted 2×2 k-mesh, at its own lattice constant. The values of r²SCAN+rVV10, RPBE are single points at those structures, and not their own minima or saddles. RPBE has no dispersion. In our tests r²SCAN+rVV10 made cells of this sheet magnetic with no guest, which is probably false and makes that method's values noisy. Each value under energies includes the change that rev-vdW-DF2 gave on a shifted 4×4 k-mesh. The periodic cell is neutral, with one guest, and the sheet free-standing, with no substrate, metal film or field. Energies are static, with no zero-point or thermal terms, and with collinear spin and no spin–orbit coupling.", "search": "The learned potential PET-MAD-S 1.6 proposed the structures: it dropped the atom on up to ten spots of each face (or of one, where they're alike) and put it at 16 random places in the sheet, all within 2.5 Å of the defect's middle, and relaxed 14 ways through, of which 1 had its minima relaxed in DFT. The minima and tops given here were then relaxed in rev-vdW-DF2, with every atom free and the cell fixed, the tops by a climbing elastic band. The atom was also dropped into the widest channel in rev-vdW-DF2 itself. The path is the lowest over all those hops, which may be joined through copies by symmetry. Hops that looked far lower than the highest weren't climbed. No path was tried on which the atom stays behind in place of one of the sheet's, so a lower route may exist.", "lab_check": "The barriers are unchecked, as we found no measured one for a metal's passage through a known opening. Against related measurements, mostly on supported sheets or bulk crystals, r²SCAN+rVV10 missed two of our marks. Taking a top under the free atom's energy plus 0.3 eV as passable, it gave 4 of 5 reported outcomes (3 of them inferred with DFT's help), but not the only one that was blocked, Au at bilayer silica. For K on graphene it gave a binding 46% (0.46 eV) stronger, and a height just over 7% lower, than those on graphite, against marks of 25% and 7%. It met our marks on 6 bond lengths in graphene's holes (1.2% off on average; 4 are EXAFS fits of N-doped carbon powders) and on adatoms' sites and magnetism (5 of 6 right, but not Co's site).", "known_errors": "The search can miss a lower path or minimum. A second one, with other random starts and twice the effort, moved 5 of 58 random cases' barriers by over 0.1 eV: one down by 0.4 eV (53%), and four up by 8 to 14%. Another learned potential led DFT to a barrier over 0.1 eV lower in 2 of 27 (by 4 to 5%), and to such a deeper minimum in 1 of 28 (by 7% of its binding). Cells about twice as large moved 10 barriers by 0.05 eV on average (1.5% of their mean, but 45% of the smallest), and their binding energies by up to 7%, though the cases that depend most on the k-mesh weren't among them. In 4 cases VASP, on the same structures, differed by up to 0.02 eV in the barrier (at most 8%) and up to 0.13 eV in the binding energy (29% of that one).", "definitions": "A minimum counts if the guest has pulled none of the sheet's atoms from its place and lies within 3.3 Å of the defect's axis, or else only where no other was found. A landing is the lowest such one that an atom dropped from that side relaxed into, which can lie within the sheet, or at which the proposed paths stopped at over 2.1 Å from the middle on that side, if the way from there has the same top. A barrier is the path's top over that landing, so it leaves out the energy to get away again afterwards. The binding energy is the free atom's and the empty sheet's, less that of the deepest minimum that counts, which needn't lie on the path. A height is over the sheet's middle plane, as that lies about the atom. The solid metal is hcp Zn.", "empty_sheet": {"cell": "Ta16S31", "unstrained_lattice_constant_A": 3.325, "faces_are_alike": false, "widest_straight_channel_radius_to_the_nuclei_A": 1.9, "cell_moment_muB": {"rev-vdW-DF2": 0.0, "r²SCAN+rVV10": 0.07, "RPBE": 0.0}, "work_function_of_the_upper_face_eV": 5.92, "about": "This is the lowest form that was found from starts near the plain cut. One whose atoms have hopped to other sites could be lower.", "largest_move_as_the_opening_relaxed_A": 0.66}, "free_atom_moment_muB": {"rev-vdW-DF2": 0.0, "r²SCAN+rVV10": 0.0, "RPBE": 0.0}, "energies": {"barrier_from_above_eV": {"rev-vdW-DF2": 3.61, "r²SCAN+rVV10": 3.55, "RPBE": 3.7}, "barrier_from_below_eV": {"rev-vdW-DF2": 2.85, "r²SCAN+rVV10": 2.65, "RPBE": 3.02}, "binding_energy_eV": {"rev-vdW-DF2": 1.05, "r²SCAN+rVV10": 1.27, "RPBE": 0.6}, "top_over_the_free_atom_eV": {"rev-vdW-DF2": 2.56, "r²SCAN+rVV10": 2.29, "RPBE": 3.1}, "deepest_minimum_over_the_solid_metal_eV": {"rev-vdW-DF2": 0.05}, "top_over_the_solid_metal_eV": {"rev-vdW-DF2": 3.66}, "deepest_minimum_over_an_adatom_on_the_perfect_sheet_eV": {"rev-vdW-DF2": -0.26, "r²SCAN+rVV10": -0.35, "RPBE": -0.35}, "top_over_an_adatom_on_the_perfect_sheet_eV": {"rev-vdW-DF2": 3.35, "r²SCAN+rVV10": 3.21, "RPBE": 3.36}}, "agreement": {"barrier_from_above": "The 3 functionals span 0.15 eV (4% of rev-vdW-DF2's value), and agree on the sign.", "binding_energy": "The 3 functionals span 0.67 eV (64% of rev-vdW-DF2's value), and agree on the sign.", "top_over_the_free_atom": "The 3 functionals span 0.81 eV (32% of rev-vdW-DF2's value), and agree on the sign."}, "rates": {"about": "log₁₀ of the passages a second of an atom at the upper landing, by Arrhenius's law with an assumed, and not calculated, attempt frequency of 10¹³ per second. It leaves out getting away on the far side, and the atom's leaving by easier ways.", "at_100_C": {"rev-vdW-DF2": -35.8, "r²SCAN+rVV10": -34.9, "RPBE": -37.0, "spread_in_decades": 2.0}, "at_400_C": {"rev-vdW-DF2": -14.0, "r²SCAN+rVV10": -13.6, "RPBE": -14.7, "spread_in_decades": 1.1}}, "landing_from_above": {"height_A": 1.91, "nearest_neighbours_A": {"Ta": [2.86, 2.87, 2.88]}, "guest_hirshfeld_moment_muB": 0.0, "guest_bader_charge_e": 0.21, "largest_move_of_a_sheet_atom_A": 0.54, "cell_moment_muB": {"rev-vdW-DF2": 0.0, "r²SCAN+rVV10": 0.07, "RPBE": 0.0}, "work_function_of_the_upper_face_eV": 5.7}, "landing_from_below": {"height_A": -3.61, "nearest_neighbours_A": {"S": [2.83, 2.97, 2.98]}, "guest_hirshfeld_moment_muB": 0.0, "guest_bader_charge_e": 0.28, "largest_move_of_a_sheet_atom_A": 0.14, "cell_moment_muB": {"rev-vdW-DF2": 0.0, "r²SCAN+rVV10": 0.06, "RPBE": 0.0}, "work_function_of_the_upper_face_eV": 5.93}, "top_of_the_path": {"height_A": -0.11, "nearest_neighbours_A": {"S": [2.23], "Ta": [2.43, 2.74, 2.78]}, "guest_hirshfeld_moment_muB": 0.0, "guest_bader_charge_e": 0.06, "sheet_bonds_opened": ["S–Ta from 2.38 to 4.46 Å"], "largest_move_of_a_sheet_atom_A": 1.27, "cell_moment_muB": {"rev-vdW-DF2": 0.0, "r²SCAN+rVV10": 0.15, "RPBE": 0.0}, "work_function_of_the_upper_face_eV": 5.78, "energy_of_bending_the_sheet_alone_eV": 3.88}, "path": {"about": "From above to below, in rev-vdW-DF2, without the finer mesh. Energies count from the landing from above, and the images' include the smearing's entropy.", "steps": [{"minimum_eV": 0.0, "height_A": 1.91, "nearest_neighbours_A": {"Ta": [2.86, 2.87, 2.88]}}, {"hop": "climbed", "top_eV": 3.63, "images_height_A": [1.91, 1.78, 1.12, -0.11, -1.11, -2.18, -2.77, -3.46, -3.61], "images_eV": [0.01, 0.58, 2.77, 3.63, 2.96, 2.36, 1.36, 0.88, 0.77], "images_cell_moment_muB": [0, 0, 0, 0, 0, 0, 0, 0, 0]}, {"minimum_eV": 0.76, "height_A": -3.61, "nearest_neighbours_A": {"S": [2.83, 2.97, 2.98]}}], "crosses_this_far_from_the_axis_A": 0.7}, "structures": {"about": "Cartesian positions in Å, from rev-vdW-DF2, of the guest and of 24 of the sheet's atoms about its way.", "cell": [[13.302, 0.0, 0.0], [-6.651, 11.52, 0.0], [0.0, 0.0, 17.0]], "empty": ["Ta -1.92 1.11 -0.05", "S 0.00 0.00 -0.91", "Ta -3.37 3.79 0.00", "S -1.64 2.89 1.57", "S -1.68 2.93 -1.62", "Ta 1.60 -4.81 0.00", "Ta 0.00 -2.22 -0.06", "S 1.67 -2.86 1.57", "S 1.70 -2.92 -1.63", "Ta 1.93 1.11 -0.06", "S 3.31 -0.02 1.57", "S 3.38 -0.01 -1.63", "Ta 0.00 3.83 -0.02", "S 1.64 2.88 1.57", "S 1.68 2.93 -1.63", "Ta 3.33 -1.92 -0.02", "Ta 3.36 3.80 0.00", "Ta -4.97 1.02 0.00", "S -3.32 -0.02 1.57", "S -3.37 -0.01 -1.62", "Ta -1.61 -4.81 0.00", "Ta -3.32 -1.92 -0.02", "S -1.67 -2.86 1.57", "S -1.70 -2.92 -1.63"], "landing_from_above": ["Zn 0.00 0.00 1.94", "Ta -1.75 1.02 -0.09", "S 0.00 -0.01 -1.45", "Ta -3.33 3.78 0.01", "S -1.63 2.85 1.57", "S -1.66 2.90 -1.61", "Ta 1.61 -4.77 0.01", "Ta 0.00 -2.04 -0.09", "S 1.65 -2.84 1.57", "S 1.69 -2.90 -1.62", "Ta 1.75 1.02 -0.09", "S 3.28 -0.01 1.57", "S 3.35 -0.01 -1.61", "Ta 0.00 3.82 -0.01", "S 1.63 2.85 1.57", "S 1.66 2.90 -1.61", "Ta 3.30 -1.90 -0.01", "Ta 3.33 3.78 0.01", "Ta -4.94 0.99 0.02", "S -3.28 -0.01 1.57", "S -3.35 -0.01 -1.61", "Ta -1.61 -4.77 0.01", "Ta -3.30 -1.90 -0.01", "S -1.65 -2.84 1.57", "S -1.69 -2.90 -1.62"], "landing_from_below": ["Zn -1.18 -0.69 -3.54", "Ta -1.89 1.11 0.01", "S -0.04 -0.02 -1.04", "Ta -3.36 3.79 0.00", "S -1.64 2.91 1.60", "S -1.68 2.90 -1.60", "Ta 1.61 -4.80 0.00", "Ta 0.02 -2.19 0.01", "S 1.69 -2.87 1.60", "S 1.67 -2.90 -1.61", "Ta 1.88 1.08 -0.09", "S 3.30 -0.01 1.55", "S 3.36 -0.02 -1.64", "Ta 0.01 3.83 -0.02", "S 1.64 2.86 1.55", "S 1.67 2.92 -1.64", "Ta 3.33 -1.92 -0.02", "Ta 3.35 3.79 -0.01", "Ta -4.96 1.01 0.00", "S -3.31 -0.03 1.59", "S -3.34 -0.01 -1.60", "Ta -1.61 -4.80 0.00", "Ta -3.32 -1.92 -0.02", "S -1.68 -2.85 1.60", "S -1.67 -2.89 -1.61"], "top_of_the_path": ["Zn -0.71 0.05 -0.06", "Ta -2.33 1.42 1.12", "S 0.41 -0.27 -1.96", "Ta -3.45 3.90 0.25", "S -1.63 3.36 2.14", "S -1.72 2.73 -1.02", "Ta 1.68 -4.87 -0.12", "Ta 0.14 -2.40 -0.93", "S 1.57 -2.73 1.09", "S 2.02 -3.20 -2.02", "Ta 1.88 1.02 -0.36", "S 3.18 -0.07 1.37", "S 3.53 -0.01 -1.80", "Ta 0.01 3.90 0.20", "S 1.68 2.71 1.50", "S 1.55 2.98 -1.64", "Ta 3.45 -1.95 -0.24", "Ta 3.33 3.79 -0.06", "Ta -5.06 1.05 0.25", "S -3.64 -0.25 2.05", "S -3.17 0.14 -1.09", "Ta -1.66 -4.81 -0.14", "Ta -3.37 -1.97 0.08", "S -1.39 -2.72 1.21", "S -1.93 -2.96 -1.88"]}, "run_times": ["relaxation with rev-vdW-DF2 in our DFT code (3 atoms): 9 s on 8 vCPUs (AMD EPYC).", "starting structures, relaxed by the learned potential PET-MAD-S 1.6 (47 atoms): 53 s on 4 vCPUs (AMD EPYC).", "rev-vdW-DF2 relaxations in our DFT code, with searches for lower electronic states, 21 runs (47 to 48 atoms): 70 to 352 s each on 16 vCPUs (AMD EPYC, Intel Xeon).", "a search for resting places and paths, by the learned potential PET-MAD-S 1.6 (48 atoms): 604 s on 8 vCPUs (Intel Xeon).", "rev-vdW-DF2 climbing elastic band in our DFT code, with a search for lower electronic states at its top (48 atoms): 281 s on 16 vCPUs (AMD EPYC).", "single points in our DFT code, with searches for lower electronic states, by rev-vdW-DF2, r²SCAN+rVV10, RPBE, 5 runs (1 to 48 atoms): 28 to 7,301 s each on 16 vCPUs (AMD EPYC, Intel Xeon).", "single points in our DFT code, with searches for lower electronic states, by rev-vdW-DF2 (47 atoms): 782 s on 16 vCPUs (Intel Xeon).", "rev-vdW-DF2 relaxation of the solid metal in our DFT code (2 atoms): 35 s on 8 vCPUs (Intel Xeon)."]}